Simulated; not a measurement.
{"formula": "VZn", "space_group": "Cmme", "property": "electric field gradients and quadrupole couplings", "method": {"name": "r²SCAN", "program": "dft", "known_error": "In our tests on 74 crystals, 83 quadrupole couplings of various elements lay typically 10% from the measured ones, and within 25% four times in five, though small ones can be far off."}, "notes": ["The gradients are for atoms at rest. Vzz is the tensor's principal value of largest size. A coupling is the size of eQVzz/h, for the isotope's tabulated quadrupole moment Q (Stone, IAEA, INDC(NDS)-0833, 2021)."], "caution": "Some of these results are doubtful; see the notes after them.", "values": {"sites": {"V": {"Vzz_1e21_V_per_m2": 3.06, "asymmetry": 0.45, "Vzz_axis": "along c", "isotope": "51V", "quadrupole_coupling_size_MHz": 3.85, "highest_NQR_line_MHz": 0.808}, "Zn": {"Vzz_1e21_V_per_m2": 2.52, "asymmetry": 0.65, "isotope": "67Zn", "quadrupole_coupling_size_MHz": 7.43, "highest_NQR_line_MHz": 2.08}}}, "structure": {"cell": {"a": 3.181, "b": 4.032, "c": 8.411}, "sites": [["V", "4g", 0, 0.25, 0.1203], ["Zn", "4g", 0, 0.25, 0.6266]], "relaxed_in": "r²SCAN", "starting_structure": "a calculated one from the Alexandria database"}, "ground_state": {"method": "r²SCAN", "program": "dft", "energy_above_hull_meV_per_atom": 42, "magnetic_order": "none"}, "notes_on_the_results": {"notes": ["By Löwdin's projections, V's d orbitals hold 4.10 electrons, and dxy + dx²−y² − (dxz + dyz)/2 − dz² is +0.19, with z along the axis of Vzz. These counts move charge from anions to cations, so they compare only between sites with like neighbours, and to about 0.03 electron. A positive imbalance makes Vzz more positive, but uneven p orbitals, which aren't counted, often outweigh it.", "At Zn, a coarser mesh of k-points may change the gradient by up to a quarter, or by 0.04 × 10²¹ V/m² where it is small."]}, "run_times": {"this_property": ["r²SCAN single point with electric field gradients, 2 runs (4 atoms): 13 s (7,290 k-points) and 25 s (19,166 k-points) on 16 vCPUs (AMD EPYC).", "r²SCAN single point (4 atoms, 4,056 k-points): 26 s on 4 vCPUs (AMD EPYC).", "Together these used 12 vCPU-minutes."]}}